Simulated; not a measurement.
{"formula": "NbI5", "space_group": "P-1", "property": "the gap in a hybrid whose share of exact exchange follows the crystal's screening", "method": {"name": "a dielectric-dependent hybrid, starting from the crystal as relaxed in r²SCAN+rVV10", "program": "dft", "run_in": "DD-r²SCANH with spin–orbit coupling", "in_general": "DD-r²SCANH is r²SCAN with a share 1/ε∞ of exact exchange at every range. Elements beyond Ni bring spin–orbit coupling, except beside some lanthanides. Zero-point motion, narrowing wide gaps by up to 1 eV, is omitted. Allowing for both, over 39 solids (Riemelmoser et al., 2026, Nat. Commun. 17, 8323) its mean error was 0.1 eV for gaps under 4.5 eV and 0.4 above. HSE06 rivals it only below 2 eV. The DFT code gives the permittivity and the levels, and our own scripts find the band edges among them.", "caveats": ["This hybrid has no fitted number, but its authors chose r²SCAN as its base by agreement with measured band gaps, and this crystal may have been among those compared."]}, "structure": {"cell": {"a": 7.031, "b": 7.623, "c": 10.353, "alpha": 108.98, "beta": 90.95, "gamma": 116.28}, "sites": [["Nb", "2i", 0.1069, 0.2231, 0.2236], ["I", "2i", 0.0759, 0.8129, 0.558], ["I", "2i", 0.1272, 0.6113, 0.85], ["I", "2i", 0.2479, 0.1897, 0.9542], ["I", "2i", 0.3167, 0.0052, 0.2507], ["I", "2i", 0.4606, 0.592, 0.3369]], "relaxed_in": "r²SCAN+rVV10", "starting_structure": "a measured one from the Crystallography Open Database"}, "values": {"band_gap_by_DD-r²SCANH_in_eV": 1.15, "excess_of_the_least_direct_gap_over_the_band_gap_by_DD-r²SCANH_in_eV": 0.12, "electronic_permittivity_by_r²SCAN": 8.27}, "notes_on_the_results": {"notes": ["The DFT code calculated the crystal as relaxed in r²SCAN+rVV10, with no atom moved, in the dielectric-dependent hybrid DD-r²SCANH, which here is r²SCAN with 12.1% exact exchange at every range.", "That share is the inverse of the electronic permittivity, which by perturbation theory in r²SCAN is 8.27, the mean of the principal values 7.66, 7.87 and 9.29.", "Band gap in DD-r²SCANH, with spin–orbit coupling: 1.15 eV, indirect, from Γ to a point near k = (0.33, 0.14, −0.34). The least direct gap is 1.27 eV, at Γ. Without the coupling the band gap is 1.45 eV. The change that the coupling makes was found on a coarser k-mesh. Here k is in the reciprocal axes of the conventional cell."]}, "run_times": {"this_calculation": ["r²SCAN DFPT permittivity and Born charges with their ground state (12 atoms, 60 k-points, 60-point k-mesh for the density and further k-points of its own for the field's response): 3.1 min on 16 vCPUs (Intel Xeon).", "r²SCAN-based global hybrid single point (12 atoms, 40 k-points): 2.1 min on 32 vCPUs (AMD EPYC).", "r²SCAN-based global hybrid single point (12 atoms, 12 k-points): 1.9 min on 16 vCPUs (AMD EPYC).", "r²SCAN-based global hybrid single point with band energies (12 atoms, 40 k-points, bands at 8 k-points): 7.0 min on 32 vCPUs (Intel Xeon).", "r²SCAN-based global hybrid single point with band energies (12 atoms, 12 k-points, bands at 10 k-points): 6.0 min on 16 vCPUs (AMD EPYC).", "r²SCAN+SOC single point with band energies (12 atoms, 32 k-points, with a search for the band edges over many further k-points): 21 s on 16 vCPUs (AMD EPYC).", "r²SCAN-based global hybrid+SOC single point with band energies (12 atoms, 12 k-points, bands at 3 k-points): 12 min on 32 vCPUs (AMD EPYC).", "Together these used 14 vCPU-hours."]}}